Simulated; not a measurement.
{"formula": "LiFe3Cl8", "space_group": "C2/m", "property": "altermagnetism and spin splitting", "method": {"name": "r²SCAN+U+rVV10 (U = 2.5 eV on Fe)", "program": "dft", "known_error": "Its classing of a given order agreed with a second analysis for all 137 antiferromagnets in our tests, so it is as sure as the calculated order and structure."}, "notes": ["These values belong to the calculated collinear order, which may well not be the real one, and another order would have others.", "The remaining notes are on the crystal's structure and ground state.", "In our tests on five chlorides and bromides, the gap in r²SCAN with a U was up to 1.5 eV too narrow.", "r²SCAN+U+rVV10 can choose the wrong magnetic order, or give one to a crystal that really has none."], "values": {"is_altermagnet": false, "largest_spin_moment_within_a_sphere_μB": 4.06}, "structure": {"cell": {"a": 12.4, "b": 7.126, "c": 7.084, "beta": 125.23}, "sites": [["Li", "2a", 0, 0, 0], ["Fe", "2b", 0, 0.5, 0], ["Fe", "4e", 0.25, 0.25, 0], ["Cl", "4i", 0.2472, 0, 0.2287], ["Cl", "4i", 0.2594, 0, 0.756], ["Cl", "8j", 0.0038, 0.2618, 0.7658]], "relaxed_in": "r²SCAN+U+rVV10 (U = 2.5 eV on Fe)", "starting_structure": "a guess, made by putting other elements into another crystal's structure, and relaxing or resizing it with learned potentials"}, "ground_state": {"method": "r²SCAN+U+rVV10", "program": "dft", "energy_above_hull_meV_per_atom": 0, "magnetic_order": "antiferromagnetic"}, "notes_on_the_results": {"notes": ["In the calculated order, spins are parallel out to 3.58 Å, and opposed in all of the Fe1–Fe2 pairs at 6.13 Å and in all of the Fe2–Fe2 pairs at 6.16 Å. An element's sites are numbered as they come in the structure. The real crystal's pattern can be another.", "It isn't an altermagnet, since a translation takes one spin's atoms to the other's, which makes the two spins' bands the same at every k-point. None of the orders that were searched is one."]}}